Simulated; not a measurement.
{"formula": "CePdZn", "space_group": "Pnma", "property": "plasma frequency and Fermi velocity", "method": {"name": "r²SCAN", "program": "The DFT code and BoltzTraP2 26.3.1", "known_error": "In our tests on 28 metals, its plasma frequencies missed the measured ones by 13% in the median and were mostly too high, most of all in the magnets Fe and FeSn, at 1.7 and 2.6 times the measured."}, "notes": ["BoltzTraP2 interpolated the bands from 2550 irreducible k-points. The sums over the Fermi surface are at 300 K, without spin–orbit coupling. The plasma frequency is Drude's, unscreened. All electrons are taken to have one mean free path λ, which isn't calculated. Correlations that make electrons heavier are left out.", "These are the figures of the magnetic order that is given, and can change much with that order.", "Where Ce's 4f states lie at the Fermi level, their correlation can make the real velocity and plasma frequency far lower.", "The remaining notes are on the crystal's structure and ground state.", "r²SCAN leaves the 4f electron of trivalent Ce at the Fermi level, which can make an insulator a metal. A partly filled 4f shell has several states in r²SCAN, and a calculation can end in one that is up to 0.1 eV per atom above the lowest.", "r²SCAN can give a metal moments that are too large, or that the real one lacks, and can choose the wrong order."], "caution": "The crystal's structure or ground state is in some doubt; see the notes after the results.", "structure": {"cell": {"a": 7.024, "b": 4.448, "c": 7.968}, "sites": [["Ce", "4c", 0.0317, 0.25, 0.1954], ["Pd", "4c", 0.2708, 0.25, 0.895], ["Zn", "4c", 0.1551, 0.25, 0.5705]], "relaxed_in": "r²SCAN", "starting_structure": "a calculated one from the Materials Project"}, "values": {"plasma_frequency_eV": 3.21, "rms_fermi_velocity_1e5_m_per_s": 2.82, "resistivity_times_mean_free_path_1e-16_ohm_m2": 15.6, "lowest_plasma_frequency_eV": 2.34, "highest_plasma_frequency_eV": 3.72, "resistivity_times_mean_free_path_along_best_axis_1e-16_ohm_m2": 11.6, "resistivity_times_mean_free_path_along_worst_axis_1e-16_ohm_m2": 25.8, "spin_polarisation_of_current_percent": -13}, "ground_state": {"method": "r²SCAN", "program": "dft", "energy_above_hull_meV_per_atom": 0, "magnetic_order": "ferromagnetic", "kind_of_order_is_decided_in_this_method": false}, "notes_on_the_results": {"notes": ["The plasma frequency is 3.72 eV along b, 3.40 along a and 2.34 along c, with a root mean square of 3.21.", "The resistivity times λ is 11.6 × 10⁻¹⁶ Ω m² along b, 14.8 along a and 25.8 along c, with a harmonic mean of 15.6.", "The mean plasma frequency is 2.12 eV for the majority spin and 2.41 eV for the minority spin, which add in squares. In these sums the two spins have 0.60 and 0.42 states per eV and atom, with root-mean-square velocities of 2.43 and 3.30 × 10⁵ m/s. With one relaxation time, the current's spin polarisation is 13%, in favour of the minority spin.", "The remaining notes are on the crystal's structure and ground state.", "Learned potentials relaxed some other structures of this formula and put them higher, and DFT didn't calculate them, so one may still be lower.", "The magnetic order is undecided, since the lowest states are too close to rank with confidence."]}, "run_times": {"this_property": ["r²SCAN single point with band energies, 14 runs (12 atoms, 400 k-points, spin-polarised): from 4.5 min to 7.8 min (both of those: bands at 320 k-points) on 16 vCPUs (AMD EPYC), summing to 84 min.", "BoltzTraP2, band interpolation and Boltzmann transport, 5 runs (12 atoms, 20 bands): from 4 s (69 irreducible k-points) to 54 s (2,550 irreducible k-points) on 4 vCPUs (AMD EPYC), summing to 83 s.", "Together these used 22 vCPU-hours."]}}